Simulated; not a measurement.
{"formula": "Cs5IO6", "space_group": "C2/m", "property": "relaxed structure and formation energy", "method": {"name": "r²SCAN", "program": "dft", "known_error": "On oxides and halides in our tests, it missed measured formation enthalpies by 0.07 eV per atom and volumes by 1% on average. Its competing phases and elements may have used any of our builds. Put on one zero, their energies agreed within 0.13 meV per atom in nine of ten, but about one magnetic run in fifty ended in another state."}, "notes": ["A learned potential took the relaxation's first steps, and DFT finished it. No distortion of lower symmetry was looked for, except any that an order of spins or orbitals brings, so the crystal may be unstable against one.", "The values with spin–orbit coupling rest on a further run, with no atom moved. All the others leave it out.", "The hull is built from a list of measured and predicted phases of these elements, in the same method. Most of those were relaxed by a learned potential and then loosely by DFT, which in a few left the potential's cell as it was.", "A label such as Cs1 counts that element's sites, in the structure's order.", "The formation energy is relative to bcc Cs, solid I₂ and O₂ molecules.", "Our list of phases has no other structure of this formula, so none was compared.", "The gap in r²SCAN is typically 20 to 30% too narrow, by our tests."], "values": {"formation_energy_eV_per_atom": -1.275, "energy_above_hull_meV_per_atom": 0, "cohesive_energy_eV_per_atom": 3.08, "band_gap_eV": 2.15, "gap_is_direct": false, "least_direct_gap_eV": 2.18, "density_g_per_cm3": 5.36, "volume_Å3_per_atom": 22.91, "magnetic_order": "none", "formation_energy_with_spin_orbit_eV_per_atom": -1.269, "band_gap_with_spin_orbit_eV": 2.16, "least_direct_gap_with_spin_orbit_eV": 2.18, "dimensions_of_bonding": 3, "is_polar": false, "nearest_neighbours_Å": {"I–O": 1.91, "Cs–O": 2.9}, "neighbours": {"Cs1": "6 O (4 at 2.95 and 2 at 3.74 Å) [4 more O at 4.40 to 4.43 Å]", "Cs2": "6 O (2 at 2.90, 2 at 2.93 and 2 at 3.80 Å) [4 more O at 4.34 to 4.41 Å]", "Cs3": "6 O (2 at 3.03, 2 at 3.04 and 2 at 3.07 Å)", "I": "6 O (4 at 1.91 and 2 at 1.92 Å) [IO₆ octahedron]", "O1": "1 I at 1.92 Å and 5 Cs (2 at 2.90, 2 at 3.07 and 1 at 3.74 Å)", "O2": "1 I at 1.91 Å and 5 Cs (4 at 2.93 to 3.04 and 1 at 3.80 Å)"}, "shortest_distances_of_other_pairs_Å": {"Cs–I": 3.94, "Cs–Cs": 3.95}, "lowest_mixture_of_other_formulas": [{"formula": "Cs3IO5", "space_group": "Cmcm", "share_of_atoms": 0.562, "formation_energy_eV_per_atom": -1.245, "structure_is_from": "Alexandria"}, {"formula": "Cs2O2", "space_group": "Immm", "share_of_atoms": 0.333, "formation_energy_eV_per_atom": -1.144, "structure_is_from": "the Materials Project"}, {"formula": "Cs3OI", "space_group": "P6_3/mmc", "share_of_atoms": 0.104, "formation_energy_eV_per_atom": -1.452, "structure_is_from": "the Materials Project"}], "energy_above_that_mixture_meV_per_atom": -42}, "structure": {"cell": {"a": 7.077, "b": 12.231, "c": 6.756, "beta": 109.88}, "sites": [["Cs", "2a", 0, 0, 0], ["Cs", "4g", 0, 0.3348, 0], ["Cs", "4h", 0, 0.1671, 0.5], ["I", "2d", 0, 0.5, 0.5], ["O", "4i", 0.3399, 0, 0.6794], ["O", "8j", 0.1684, 0.3897, 0.6724]], "relaxed_in": "r²SCAN", "before_relaxation": {"source": "a calculated one, made by putting other elements into a structure from the Materials Project or the Crystallography Open Database and relaxing it with the learned potential PET-OMat", "space_group": "C2/m", "cell": {"a": 7.2, "b": 12.433, "c": 6.892, "beta": 110.33}, "sites": [["Cs", "2a", 0, 0, 0], ["Cs", "4g", 0, 0.3399, 0], ["Cs", "4h", 0, 0.1679, 0.5], ["I", "2d", 0, 0.5, 0.5], ["O", "4i", 0.3386, 0, 0.6763], ["O", "8j", 0.1685, 0.3897, 0.6736]]}}, "notes_on_the_results": {"notes": ["The relaxed crystal is itself among the listed phases, one built by analogy with a form of Na₅IO₆.", "No moments survive from a start with parallel spins.", "The band gap is indirect, from the zone-boundary point k = (0, 0, 0.5) to Γ. The least direct gap lies at Γ. Here k is in the reciprocal axes of the conventional cell."]}, "run_times": {"relaxation_and_ground_state": ["The learned potential PET-MAD, first guess at the structure, which DFT may not use (12 atoms): 31 s on 4 vCPUs (AMD EPYC).", "r²SCAN single point, 3 runs (12 atoms): from 9 s (3×3×3 k-mesh) to 20 s (135 k-points) on 4 vCPUs (Intel Xeon), summing to 46 s.", "r²SCAN relaxation (12 atoms, 36 k-points, 5 steps): 18 s on 4 vCPUs (Intel Xeon).", "r²SCAN single point with band energies (12 atoms, 36 k-points, bands at 65 k-points): 11 s on 16 vCPUs (Intel Xeon).", "r²SCAN single point with band energies (12 atoms, 36 k-points, bands at 30 k-points): 15 s on 4 vCPUs (Intel Xeon).", "r²SCAN+SOC single point with band energies (12 atoms, 3×3×3 k-mesh, bands at 10 k-points): 12 s on 16 vCPUs (Intel Xeon).", "Together these used 13 vCPU-minutes."]}}